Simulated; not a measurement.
{"formula": "Rb3Mn2Br4Cl3", "space_group": "Immm", "property": "electric field gradients and quadrupole couplings", "method": {"name": "r²SCAN+U+rVV10 (U = 1.7 eV on Mn)", "program": "dft", "known_error": "In our tests on 74 crystals, none a known magnet or with a U, 83 quadrupole couplings lay typically 10% from the measured ones, but small ones can be far off, and in four salts with nearly degenerate d orbitals Fe's Mössbauer splittings were mostly 1.6 to 3 times too large."}, "notes": ["The gradients are for atoms at rest. Vzz is the tensor's principal value of largest size. A coupling is the size of eQVzz/h, for the isotope's tabulated quadrupole moment Q (Stone, IAEA, INDC(NDS)-0833, 2021). A site's number counts its element's sites in the structure's order.", "The gradients are those of the magnetic state, whose order, uneven filling of the orbitals or slight distortion can give a site a gradient or an asymmetry that the structure's symmetry forbids. Where it makes a site's atoms differ, the largest is given. An NQR line leaves out the hyperfine field of that order, which would split it.", "The remaining notes are on the crystal's structure and ground state.", "In our tests on five chlorides and bromides, the gap in r²SCAN with a U was up to 1.5 eV too narrow.", "r²SCAN+U+rVV10 can choose the wrong magnetic order, or give one to a crystal that really has none."], "caution": "Some of these results are doubtful; see the notes after them.", "structure": {"cell": {"a": 5.041, "b": 5.319, "c": 26.889}, "sites": [["Rb", "2a", 0, 0, 0], ["Rb", "4i", 0, 0, 0.1796], ["Mn", "4i", 0, 0, 0.4048], ["Br", "4i", 0, 0, 0.3058], ["Br", "4j", 0.5, 0, 0.0912], ["Cl", "2c", 0.5, 0.5, 0], ["Cl", "4j", 0.5, 0, 0.4069]], "relaxed_in": "r²SCAN+U+rVV10 (U = 1.7 eV on Mn)", "starting_structure": "a calculated one from the Alexandria database"}, "values": {"sites": {"Rb1": {"Vzz_1e21_V_per_m2": 0.8, "asymmetry": 0.97, "isotope": "87Rb", "quadrupole_coupling_size_MHz": 2.57, "highest_NQR_line_MHz": 1.47}, "Rb2": {"Vzz_1e21_V_per_m2": -0.82, "asymmetry": 0.14, "isotope": "87Rb", "quadrupole_coupling_size_MHz": 2.65, "highest_NQR_line_MHz": 1.33}, "Mn": {"Vzz_1e21_V_per_m2": 1.09, "asymmetry": 0.33, "isotope": "55Mn", "quadrupole_coupling_size_MHz": 8.71, "highest_NQR_line_MHz": 2.56}, "Br1": {"Vzz_1e21_V_per_m2": 11.6, "asymmetry": 0.14, "isotope": "79Br", "quadrupole_coupling_size_MHz": 86.5, "highest_NQR_line_MHz": 43.4}, "Br2": {"Vzz_1e21_V_per_m2": 19.3, "asymmetry": 0.06, "isotope": "79Br", "quadrupole_coupling_size_MHz": 144, "highest_NQR_line_MHz": 72.0}, "Cl1": {"Vzz_1e21_V_per_m2": 10.2, "asymmetry": 0.03, "Vzz_axis": "along c (towards a neighbouring Mn)", "isotope": "35Cl", "quadrupole_coupling_size_MHz": 20.2, "highest_NQR_line_MHz": 10.1}, "Cl2": {"Vzz_1e21_V_per_m2": 10.0, "asymmetry": 0.12, "Vzz_axis": "along a (towards a neighbouring Mn)", "isotope": "35Cl", "quadrupole_coupling_size_MHz": 19.8, "highest_NQR_line_MHz": 9.9}}}, "ground_state": {"method": "r²SCAN+U+rVV10", "program": "dft", "energy_above_hull_meV_per_atom": 10, "magnetic_order": "antiferromagnetic"}, "notes_on_the_results": {"notes": ["By Löwdin's projections, Cl1's p orbital along the axis of Vzz holds 1.81 electrons, and the two across it 1.95 each on average; Cl2's p orbital along the axis of Vzz holds 1.81 electrons, and the two across it 1.95 each on average. These counts move charge from anions to cations, so they compare only between sites with like neighbours, and to about 0.03 electron. In our tests an imbalance of under 0.2 electron followed the gradient poorly.", "Where the asymmetry is near 1, Vzz's sign and axis say little."]}, "run_times": {"this_property": ["r²SCAN+U+rVV10 single point with electric field gradients (24 atoms, 60 k-points, spin-polarised): 48 s on 16 vCPUs (Intel Xeon).", "r²SCAN+U+rVV10 single point (24 atoms, 60 k-points, spin-polarised): 62 s on 16 vCPUs (Intel Xeon).", "Together these used 29 vCPU-minutes."]}}